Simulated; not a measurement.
{"formula": "K3Ce3HfSe8", "space_group": "R-3m", "property": "Bader charges", "method": {"name": "r²SCAN+rVV10, with Bader's analysis of the density", "program": "our DFT code", "known_error": "In our tests on over 100 crystals, our DFT code's and VASP's mean charges of an element differed by 0.01 e in the median, and by about 0.3 e at most, in perchlorates, where our DFT code's match a calculation with all the electrons."}, "notes": ["Sites are numbered by element in the order of the structure's list, and are given only where an element's atoms differ by 0.05 e or more.", "A Bader charge is not an oxidation state: in a salt it's usually smaller, and in an alloy it also counts how the atoms share the space.", "Our own script averages the atoms' charges, and gives any maximum of the density on a bond between two like atoms of a non-metal or metalloid to those atoms.", "The values leave out spin–orbit coupling.", "The remaining notes are on the crystal's structure and ground state.", "r²SCAN leaves the 4f electron of trivalent Ce at the Fermi level, which can make an insulator a metal. A partly filled 4f shell has several states in r²SCAN, and a calculation can end in one that is up to 0.1 eV per atom above the lowest.", "Beside the open 4f shell of trivalent Ce, Eu or Yb, the gap in r²SCAN+rVV10 usually opens at the 4f levels, and was 4 to 8 times too narrow in our tests on five oxides.", "r²SCAN+rVV10 can choose the wrong magnetic order, or give one to a crystal that really has none."], "caution": "The crystal's structure or ground state is in some doubt; see the notes after the results.", "structure": {"cell": {"a": 8.49, "c": 22.971}, "sites": [["K", "9d", 0.5, 0, 0.5], ["Ce", "9e", 0.5, 0, 0], ["Hf", "3a", 0, 0, 0], ["Se", "6c", 0, 0, 0.2615], ["Se", "18h", 0.1526, 0.8474, 0.0666]], "relaxed_in": "r²SCAN+rVV10", "starting_structure": "a calculated one from the Alexandria database"}, "values": {"mean_charges_e": {"K": 0.81, "Ce": 1.81, "Hf": 2.14, "Se": -1.25}, "charges_of_unlike_sites_e": {"Se1": -1.29, "Se2": -1.24}, "mean_basin_volumes_Å3": {"K": 22.0, "Ce": 21.5, "Hf": 13.7, "Se": 39.6}}, "ground_state": {"method": "r²SCAN+rVV10", "program": "our DFT code", "energy_above_hull_meV_per_atom": 25, "magnetic_order": "ferromagnetic", "kind_of_order_is_decided_in_this_method": false}, "notes_on_the_results": {"notes": ["The basins leave out 4% of the cell, where the density is under 0.001 electrons per bohr³.", "The remaining notes are on the crystal's structure and ground state.", "The magnetic order is undecided, since the lowest states are too close to rank with confidence.", "The gap depends on the order: in r²SCAN+rVV10 and on the same k-points, another state, with opposed spins and no net moment, has a gap that is 0.07 eV wider.", "The magnetic order is in doubt, since the runs that ranked the orders may have filled the orbitals differently."]}, "run_times": {"this_property": ["Our DFT code, r²SCAN+rVV10 single point with Bader charges (15 atoms, 108 k-points, spin-polarised): 8.9 min on 16 vCPUs (Intel Xeon)."]}}